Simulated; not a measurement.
{"formula": "SrMgGe2O6", "space_group": "C2/c", "property": "band gap under pressure", "method": {"name": "r²SCAN, from cells of slightly less and more volume with the shape and atoms relaxed, at 0 K", "program": "dft", "known_error": "In our tests of r²SCAN on nine mostly stiff crystals without moments, the gap's dE/d ln V was on average 1.0 eV from the measured one and its dE/dP 7 meV per GPa, though a soft crystal's error per GPa can be many times that."}, "notes": ["The remaining notes are on the crystal's structure and ground state.", "The gap in r²SCAN is typically 20 to 30% too narrow, by our tests."], "structure": {"cell": {"a": 10.225, "b": 9.265, "c": 5.49, "beta": 105.64}, "sites": [["Sr", "4e", 0, 0.1931, 0.25], ["Mg", "4e", 0, 0.5889, 0.25], ["Ge", "8f", 0.2191, 0.0969, 0.7906], ["O", "8f", 0.1065, 0.4176, 0.1294], ["O", "8f", 0.1426, 0.2599, 0.694], ["O", "8f", 0.1451, 0.0194, 0.0213]], "relaxed_in": "r²SCAN", "starting_structure": "a guess, made by putting other elements into another crystal's structure, and relaxing or resizing it with learned potentials"}, "values": {"gap_slope_with_pressure_meV_per_GPa": 49.6, "gap_slope_with_log_volume_eV": -5.26, "least_direct_gap_slope_with_log_volume_eV": -4.83, "hydrostatic_bulk_modulus_GPa": 106}, "ground_state": {"method": "r²SCAN", "program": "dft", "energy_above_hull_meV_per_atom": 0, "band_gap_eV": 4.1, "magnetic_order": "none"}, "notes_on_the_results": {"notes": ["With 2% less and more volume (steps of 0.02 in ln V), and the shape and atoms relaxed, the pressure changes by +2.22 and −2.02 GPa, which is a bulk modulus of 106 GPa. Each 1% of volume changes a by 0.32%, b by 0.38% and c by 0.33%, and the angles too.", "The r²SCAN gap changes by +106 meV when squeezed and by −105 meV when stretched, so dE/d ln V is −5.26 eV and dE/dP is 49.6 meV per GPa.", "The least direct gap changes by +96 meV when squeezed and by −97 meV when stretched, so its dE/d ln V is −4.83 eV and its dE/dP is 45.5 meV per GPa."]}, "run_times": {"this_property": ["r²SCAN relaxation in a fixed cell, 7 runs (20 atoms, 168 k-points): from 11 s (1 step) to 27 s (5 steps) on 16 vCPUs (AMD EPYC), summing to 2.4 min.", "r²SCAN single point with band energies, 3 runs (20 atoms): from 8 s (36 k-points, bands at 60 k-points) to 13 s (40 k-points, bands at 60 k-points) on 16 vCPUs (AMD EPYC), summing to 30 s.", "Together these used 46 vCPU-minutes."]}}